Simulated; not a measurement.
{"formula": "C5H6N2O2S", "space_group": "P-1", "property": "refractive index and optical absorption", "method": {"name": "r²SCAN+rVV10 by independent particles, moved to HSE06's gap, without excitons, local fields, phonons or spin–orbit coupling", "program": "dft", "known_error": "In our tests on three crystals of molecules or rare-gas atoms the refractive index was 6 to 9% too high, partly because their relaxed cells are denser than the measured ones."}, "notes": ["Local fields, which are strong in a molecule or a molecular ion, would lower the index most along its bonds, and can halve the birefringence, though they hardly changed a carbonate's.", "The onsets rest on HSE06's gap, which is too narrow in such crystals, and leave out excitons, which lower a real edge and so take back much of that error, or reverse it. In our two tests, that gap lay 0.3 and 0.4 eV above the measured edge of absorption.", "Coordinates of k are in the reciprocal axes of the conventional cell.", "The remaining notes are on the crystal's structure and ground state.", "In a crystal of molecules, the gap in r²SCAN+rVV10 was typically 35 to 45% narrower than by G₀W₀ in our tests."], "values": {"refractive_index_at_long_wavelengths": 1.76, "electronic_permittivity": 3.08, "refractive_index_at_589_nm": 1.79, "refractive_index_at_589_nm_by_polarisation": {"at 41° from a": 1.57, "at 34° from c": 1.87, "at 44° from b": 1.92}, "birefringence_at_long_wavelengths": 0.309, "birefringence_at_589_nm": 0.346, "abbe_number": 28, "onset_of_direct_absorption_at_1_per_μm_eV": 4.91, "onset_above_band_gap_eV": 0.02, "onset_of_direct_absorption_at_10_per_μm_eV": 5.06, "direct_absorption_at_589_nm_per_μm": 0, "efficiency_of_an_ideal_solar_cell_0.5_μm_thick_by_direct_absorption_percent": 0.0}, "structure": {"cell": {"a": 4.956, "b": 6.881, "c": 9.616, "alpha": 108.04, "beta": 94.7, "gamma": 95.42}, "sites": [["C", "2i", 0.0578, 0.2966, 0.2546], ["C", "2i", 0.0885, 0.3018, 0.4008], ["C", "2i", 0.1465, 0.8407, 0.8445], ["C", "2i", 0.2755, 0.9486, 0.6436], ["C", "2i", 0.3152, 0.9677, 0.7921], ["H", "2i", 0.0591, 0.3443, 0.8484], ["H", "2i", 0.0805, 0.743, 0.3337], ["H", "2i", 0.1701, 0.8464, 0.9588], ["H", "2i", 0.2509, 0.404, 0.4791], ["H", "2i", 0.4043, 0.0473, 0.6005], ["H", "2i", 0.4737, 0.0819, 0.8638], ["O", "2i", 0.2703, 0.3855, 0.0423], ["O", "2i", 0.485, 0.465, 0.7035], ["N", "2i", 0.0785, 0.8168, 0.5482], ["N", "2i", 0.1121, 0.68, 0.2245], ["S", "2i", 0.2644, 0.4759, 0.1984]], "relaxed_in": "r²SCAN+rVV10", "starting_structure": "a measured one from the Crystallography Open Database"}, "ground_state": {"method": "r²SCAN+rVV10", "program": "dft", "energy_above_hull_meV_per_atom": 255, "magnetic_order": "none"}, "notes_on_the_results": {"notes": ["Every transition is moved up by 0.87 eV, which makes the least direct gap 4.91 eV, as in HSE06. That is also its band gap, to within 0.02 eV.", "The transition across r²SCAN+rVV10's least direct gap, at the zone-boundary point k = (0.5, −0.5, 0), is weak: its Kane energy 2|p|²/m is 0.55 eV, as a mean over polarisations. That is summed over the 2 transitions within about 0.03 eV of the lowest. The first transition at that point whose mean Kane energy is 1 eV or more lies 0.35 eV higher.", "Some polarisation reaches 1 per μm at 4.91 eV, and at 5.15 eV all of them do, a spread of 0.24 eV. The first polarisation lies at 28° from a and the last at 56° from b, 84° apart.", "Up to 12 eV, the mean ε₂, smoothed by 0.1 eV, has peaks of 4.1 at 5.6 eV, 3.7 at 6.2 eV, 2.0 at 6.9 eV and 2.4 at 10.1 eV."]}, "run_times": {"this_property": ["HSE06 single point with band energies (32 atoms, 24 k-points, bands at 8 k-points): 18 s on 16 vCPUs (AMD EPYC).", "r²SCAN+rVV10 single point with independent-particle optics (32 atoms, 60 k-points, 30-point k-mesh for the optics, 131 bands, k·p interpolation between the k-points): 37 s on 16 vCPUs (AMD EPYC).", "r²SCAN+rVV10 single point with independent-particle optics (32 atoms, 60 k-points, 1 k-point for the optics, 49 empty bands): 12 s on 16 vCPUs (AMD EPYC).", "Together these used 18 vCPU-minutes."]}}